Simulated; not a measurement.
{"formula": "MgGaF5", "space_group": "P2_12_12_1", "property": "refractive index and optical absorption", "method": {"name": "r²SCAN by independent particles, moved to HSE06's gap, without excitons, local fields, phonons or spin–orbit coupling", "program": "dft", "known_error": "In our tests on 54 crystals with direct gaps over 1.2 eV, it missed the refractive index measured below the gap by 3% on average, while Abbe numbers were about a quarter too high, and absorption near the edge was often only half the measured."}, "notes": ["The onsets rest on HSE06's gap, which is too narrow in such halides, and leave out excitons, which lower a real edge and so take back part of that error. In our tests on five, that gap lay from 1.5 eV under the measured edge of absorption to 0.3 above it.", "The remaining notes are on the crystal's structure and ground state.", "The gap of a halide in r²SCAN is typically 25 to 35% too narrow, by our tests."], "values": {"refractive_index_at_long_wavelengths": 1.43, "electronic_permittivity": 2.04, "refractive_index_at_589_nm": 1.43, "refractive_index_at_589_nm_by_polarisation": {"along a": 1.43, "along b": 1.44, "along c": 1.43}, "birefringence_at_long_wavelengths": 0.006, "birefringence_at_589_nm": 0.006, "abbe_number": 110, "onset_of_direct_absorption_at_1_per_μm_eV": 8.25, "onset_above_band_gap_eV": 0.13, "onset_of_direct_absorption_at_10_per_μm_eV": 8.91, "direct_absorption_at_589_nm_per_μm": 0, "efficiency_of_an_ideal_solar_cell_0.5_μm_thick_by_direct_absorption_percent": 0.0}, "structure": {"cell": {"a": 4.717, "b": 5.383, "c": 12.34}, "sites": [["Mg", "4a", 0.2357, 0.1556, 0.1107], ["Ga", "4a", 0.2381, 0.8481, 0.8912], ["F", "4a", 0.059, 0.8383, 0.0466], ["F", "4a", 0.0705, 0.5498, 0.8636], ["F", "4a", 0.0768, 0.5364, 0.6386], ["F", "4a", 0.0969, 0.1158, 0.2575], ["F", "4a", 0.0948, 0.8577, 0.4519]], "relaxed_in": "r²SCAN", "starting_structure": "a guess, made by putting other elements into another crystal's structure, and relaxing or resizing it with learned potentials"}, "ground_state": {"method": "r²SCAN", "program": "dft", "energy_above_hull_meV_per_atom": 37, "magnetic_order": "none"}, "notes_on_the_results": {"notes": ["Every transition is moved up by 1.51 eV, which makes the least direct gap 8.13 eV, as in HSE06. That is also its band gap, to within 0.02 eV.", "The transition across r²SCAN's least direct gap, at Γ, is forbidden or nearly so: its Kane energy 2|p|²/m is under 0.01 eV. The first transition at that point whose mean Kane energy is 1 eV or more lies 0.12 eV higher.", "The polarisations' onsets lie close together: their spread, from where one reaches 1 per μm to where all do, is 0.05 eV.", "Up to 15 eV, the mean ε₂, smoothed by 0.1 eV, has peaks of 0.96 at 11.1 eV and 1.5 at 14.6 eV."]}, "run_times": {"this_property": ["HSE06 single point with band energies (28 atoms, 18 k-points, bands at 8 k-points): 26 s on 16 vCPUs (AMD EPYC).", "r²SCAN single point with independent-particle optics (28 atoms, 60 k-points, 30-point k-mesh for the optics, 199 bands, k·p interpolation between the k-points): 1.8 min on 4 vCPUs (AMD EPYC).", "r²SCAN single point with independent-particle optics (28 atoms, 60 k-points, 1 k-point for the optics, 56 empty bands): 43 s on 4 vCPUs (AMD EPYC).", "Together these used 17 vCPU-minutes."]}}